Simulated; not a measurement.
{"formula": "InSn2Bi", "space_group": "P4/mmm", "property": "electric field gradients and quadrupole couplings", "method": {"name": "r²SCAN+rVV10", "program": "dft", "known_error": "In our tests on 74 crystals, 83 quadrupole couplings of various elements lay typically 10% from the measured ones, and within 25% four times in five, though small ones can be far off."}, "notes": ["The gradients are for atoms at rest. Vzz is the tensor's principal value of largest size. A coupling is the size of eQVzz/h, for the isotope's tabulated quadrupole moment Q (Stone, IAEA, INDC(NDS)-0833, 2021, and for Bi arXiv:2503.19488). The gradients are calculated with harder PAW data than usual, which can change the gradients at elements other than Bi by about a tenth.", "Spin–orbit coupling is left out, which can move the gradients at and beside In, Sn and Bi. In our tests it moved some heavy elements' by next to nothing, and Bi's in Bi₂Se₃ by over half."], "caution": "Some of these results are doubtful; see the notes after them.", "structure": {"cell": {"a": 4.809, "c": 4.833}, "sites": [["In", "1a", 0, 0, 0], ["Sn", "2e", 0, 0.5, 0.5], ["Bi", "1c", 0.5, 0.5, 0]], "relaxed_in": "r²SCAN+rVV10", "starting_structure": "a calculated one from the Alexandria database"}, "values": {"sites": {"In": {"Vzz_1e21_V_per_m2": -0.6, "asymmetry": 0.0, "isotope": "115In", "quadrupole_coupling_size_MHz": 11.1, "highest_NQR_line_MHz": 1.85}, "Sn": {"Vzz_1e21_V_per_m2": -2.27, "asymmetry": 0.9}, "Bi": {"Vzz_1e21_V_per_m2": 5.87, "asymmetry": 0.0, "Vzz_axis": "along c", "isotope": "209Bi", "quadrupole_coupling_size_MHz": 59.8, "highest_NQR_line_MHz": 9.97}}}, "ground_state": {"method": "r²SCAN+rVV10", "program": "dft", "energy_above_hull_meV_per_atom": 162, "magnetic_order": "none"}, "notes_on_the_results": {"notes": ["By Löwdin's projections, Bi's p orbital along the axis of Vzz holds 0.99 electrons, and the two across it 1.01 each on average. These counts move charge from anions to cations, so they compare only between sites with like neighbours, and to about 0.03 electron. In our tests an imbalance of under 0.2 electron followed the gradient poorly.", "At In and Sn, a coarser mesh of k-points may change the gradient by up to a quarter, or by 0.04 × 10²¹ V/m² where it is small.", "Where the asymmetry is near 1, Vzz's sign and axis say little.", "The remaining notes are on the crystal's structure and ground state.", "The crystal's relaxation moved far from the starting structure."]}, "run_times": {"this_property": ["r²SCAN+rVV10 single point with electric field gradients, 2 runs (4 atoms, 800 eV cutoff): 24 s (3,528 k-points) and 39 s (9,248 k-points) on 16 vCPUs (AMD EPYC).", "r²SCAN+rVV10 single point (4 atoms, 1,936 k-points): 18 s on 4 vCPUs (AMD EPYC).", "Together these used 18 vCPU-minutes."]}}